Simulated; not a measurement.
{"formula": "La2AgAs", "space_group": "Cmcm", "property": "magnetic ground state among collinear orders", "method": {"name": "r²SCAN+rVV10", "program": "dft", "known_error": "On metals with no moment on V to Ni or in an f shell in our tests, it told rightly whether a magnet has a net moment or is an antiferromagnet in 4 of 7, gave moments to 7 of 18 that have no magnetic order, and made weak magnets' moments several times too large. Its competing phases and elements may have used any of our builds. Put on one zero, their energies agreed within 0.13 meV per atom in nine of ten, but about one magnetic run in fifty ended in another state."}, "notes": ["The moments are spins alone, and a site's is that within a sphere whose radius is about 0.4 of its atom's shortest bond.", "A label such as La2 counts that element's sites, in the structure's order."], "caution": "Some of these results are doubtful; see the notes after them.", "structure": {"cell": {"a": 4.166, "b": 19.439, "c": 5.895}, "sites": [["La", "4c", 0, 0.0785, 0.25], ["La", "4c", 0, 0.302, 0.25], ["Ag", "4c", 0, 0.4613, 0.25], ["As", "4c", 0, 0.6901, 0.25]], "relaxed_in": "r²SCAN+rVV10", "starting_structure": "a calculated one from the Open Quantum Materials Database"}, "values": {"magnetic_order": "ferromagnetic", "kind_of_order_is_decided_in_this_method": false, "net_moment_μB_per_formula_unit": 0.28, "magnetisation_T": 0.028, "site_moments_μB": {"La2": 0.04}, "spin_polarisation_at_fermi_level_percent": -34}, "ground_state": {"method": "r²SCAN+rVV10", "program": "dft", "energy_above_hull_meV_per_atom": 118}, "notes_on_the_results": {"notes": ["The polarisation is averaged over about 0.1 eV, and is negative since it favours the minority spin.", "The magnetic order is undecided, since a rougher run with opposed spins, which are slight within the atomic spheres, ended near or below parallel spins and wasn't followed up. The values are for the lowest of the other states. DFT often gives a metal weak moments that the real one lacks, so this one's may not be real.", "No state is clearly lower than this one, of those found from seven collinear starts. One rougher run, whose opposed spins are slight within the atomic spheres, ended 0.3 meV per La above parallel spins, and isn't counted among the other states."]}}